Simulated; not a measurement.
{"formula": "Sc4TiN4", "space_group": "I4/m", "property": "surface energy and work function", "of": {"face": "(1 1 0)", "terminations": ["Ti, with ScN at 0.98 Å beneath it as cut", "ScN, with N at 0.93 Å beneath it as cut"]}, "method": {"name": "r²SCAN on a slab", "program": "dft", "known_error": "In our r²SCAN tests, work functions were 0.2 eV too low on average and up to 0.7 (37 faces of 16 crystals), and five elements' mean surface energies within 21% of measurement; compounds' are untested."}, "notes": ["The surface stress is rough: in our test on one face of a metal, it went from 0.8 to 1.9 N/m with the mesh and the thickness.", "The cut breaks 26.9 Sc–Ti (3.05 to 3.22 Å), 17.9 Sc–Sc (3.11 to 3.26 Å), 9.0 Sc–N (2.19 Å) and 9.0 Ti–N (2.14 Å) bonds per nm², for the two new faces together.", "The slab's two sides differ, so its energy and stress are their means, and any pair of numbers is in the order of the terminations.", "The slab is bare and stoichiometric. A learned potential (PET-OMat) chose its cut and starting positions, from which r²SCAN relaxed it, with its middle held. A reconstruction may have been missed, and no other thickness was tried."], "structure": {"cell": {"a": 7.015, "c": 4.5}, "sites": [["Sc", "8h", 0.1901, 0.3911, 0], ["Ti", "2a", 0, 0, 0], ["N", "8h", 0.0957, 0.7103, 0]], "relaxed_in": "r²SCAN", "starting_structure": "a calculated one from the Alexandria database", "slab": {"atoms": 27, "thickness_A": 14.9, "surface_cell": {"a": 4.5, "b": 5.45, "gamma": 65.6}}}, "values": {"mean_surface_energy_J_per_m2": 2.17, "work_function_eV": [2.81, 2.35], "mean_tensile_surface_stress_averaged_over_directions_N_per_m": 0.2, "outer_atoms_move_out_from_slab_middle_A": [{"Ti": -0.25}, {"Sc": -0.03, "N": -0.05}]}, "ground_state": {"method": "r²SCAN", "program": "dft", "energy_above_hull_meV_per_atom": 69, "magnetic_order": "none"}, "notes_on_the_results": {"notes": ["Another cut of this face gives 2.2 J/m²."]}, "run_times": {"this_property": ["The learned potential PET-OMat, first guess at the structure, which DFT may not use (9 atoms): 10 s on 4 vCPUs (AMD EPYC).", "The learned potential PET-OMat, screening and relaxations of candidate slabs, 3 runs (at most 112 atoms): from 34 s (1 face) to 2.9 min (14 faces) on 16 vCPUs, summing to 4.1 min.", "r²SCAN relaxation in a fixed cell (45 atoms, 36 k-points, cell with vacuum, 5 steps): 2.9 min on 4 vCPUs (Intel Xeon Platinum 8375C).", "r²SCAN single point, 2 runs: 2.3 min (45 atoms, 64 k-points, cell with vacuum) and 3.2 min (9 atoms, 1,856 k-points) on 4 vCPUs (Intel Xeon Platinum 8488C).", "r²SCAN relaxation in a fixed cell, 2 runs (cell with vacuum, 6 steps): 73 s (54 atoms, 35 k-points) and 79 s (27 atoms, 81 k-points) on 16 vCPUs.", "r²SCAN relaxation in a fixed cell (27 atoms, 49 k-points, cell with vacuum, 6 steps): 4 s on one H100 GPU.", "r²SCAN single point, 4 runs: from 43 s (27 atoms, 169 k-points, cell with vacuum) to 3.2 min (54 atoms, 70 k-points, cell with vacuum) on 16 vCPUs, summing to 5.9 min.", "r²SCAN single point, 2 runs: 1.7 min (27 atoms, 100 k-points, cell with vacuum) and 2.4 min (9 atoms, 1,800 k-points) on 4 vCPUs (Intel Xeon).", "Together these used 4.2 vCPU-hours and 4 s of an H100.", "These runs were for 4 cuts of its faces together."]}}